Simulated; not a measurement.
{"formula": "In4Ga5Sn2", "space_group": "P2/m", "property": "plasma frequency and Fermi velocity", "method": {"name": "r²SCAN", "program": "The DFT code and BoltzTraP2 26.3.1", "known_error": "In our tests on 28 metals, its plasma frequencies missed the measured ones by 13% in the median and were mostly too high, most of all in the magnets Fe and FeSn, at 1.7 and 2.6 times the measured."}, "notes": ["BoltzTraP2 interpolated the bands from 4433 irreducible k-points. The sums over the Fermi surface are at 300 K, without spin–orbit coupling. The plasma frequency is Drude's, unscreened. All electrons are taken to have one mean free path λ, which isn't calculated. Correlations that make electrons heavier are left out.", "The remaining notes are on the crystal's structure and ground state.", "r²SCAN puts grey tin, the reference for Sn, about 0.1 eV per atom too far below white tin, the metal (against the real difference in Mehl et al., arXiv:2010.07168). So a metal's formation energy can be about 0.1 eV too high for each Sn atom, as our fit to measured intermetallics also finds, with a wide scatter. That changes its energy above the hull only where elemental Sn is a competing phase."], "values": {"plasma_frequency_eV": 6.46, "rms_fermi_velocity_1e5_m_per_s": 9.76, "resistivity_times_mean_free_path_1e-16_ohm_m2": 12.2, "lowest_plasma_frequency_eV": 6.26, "highest_plasma_frequency_eV": 6.68, "resistivity_times_mean_free_path_along_best_axis_1e-16_ohm_m2": 11.7, "resistivity_times_mean_free_path_along_worst_axis_1e-16_ohm_m2": 12.6}, "structure": {"cell": {"a": 6.811, "b": 4.272, "c": 9.246, "beta": 102.7}, "sites": [["In", "2m", 0.2306, 0, 0.8808], ["In", "2m", 0.3587, 0, 0.3434], ["Ga", "1b", 0, 0.5, 0], ["Ga", "2n", 0.077, 0.5, 0.2894], ["Ga", "2n", 0.405, 0.5, 0.1129], ["Sn", "2n", 0.2837, 0.5, 0.6144]], "relaxed_in": "r²SCAN", "starting_structure": "a calculated one from the Alexandria database"}, "ground_state": {"method": "r²SCAN", "program": "dft", "energy_above_hull_meV_per_atom": 108, "magnetic_order": "none"}, "notes_on_the_results": {"notes": ["The plasma frequency is 6.68 eV along b, 6.43 at 5° from c and 6.26 at 5° from the normal to the bc plane, with a root mean square of 6.46. On their own k-mesh, these sums have 0.40 states per eV and atom at the Fermi level.", "The resistivity times λ is 11.7 × 10⁻¹⁶ Ω m² along b, 12.4 at 6° from [10−1] and 12.6 at 24° from [101], with a harmonic mean of 12.2."]}, "run_times": {"this_property": ["r²SCAN single point with band energies, 11 runs (11 atoms, 180 k-points): from 12 s (bands at 88 k-points) to 62 s (bands at 1,478 k-points) on 16 vCPUs (AMD EPYC), summing to 5.9 min.", "BoltzTraP2, band interpolation and Boltzmann transport, 4 runs (11 atoms, 8 bands): from 8 s (88 irreducible k-points) to 22 s (1,628 irreducible k-points) on 4 vCPUs (Intel Xeon), summing to 55 s.", "BoltzTraP2, band interpolation and Boltzmann transport (11 atoms, 8 bands, 4,433 irreducible k-points): 52 s on 32 vCPUs (AMD EPYC).", "Together these used 2.1 vCPU-hours."]}}